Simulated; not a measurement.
{"formula": "Zr2Se3", "space_group": "C2/m", "property": "electric field gradients and quadrupole couplings", "method": {"name": "r²SCAN", "program": "dft", "known_error": "In our tests on 74 crystals, 83 quadrupole couplings of various elements lay typically 10% from the measured ones, and within 25% four times in five, though small ones can be far off."}, "notes": ["The gradients are for atoms at rest. Vzz is the tensor's principal value of largest size. A coupling is the size of eQVzz/h, for the isotope's tabulated quadrupole moment Q (Stone, IAEA, INDC(NDS)-0833, 2021). A site's number counts its element's sites in the structure's order.", "The remaining notes are on the crystal's structure and ground state.", "The crystal lies 12 meV per atom above another structure of this formula, one built by analogy with a form of Hf₂Se₃, in space group Cc."], "caution": "Some of these results are doubtful; see the notes after them.", "structure": {"cell": {"a": 6.541, "b": 11.31, "c": 6.65, "beta": 109.07}, "sites": [["Zr", "2a", 0, 0, 0], ["Zr", "2d", 0, 0.5, 0.5], ["Zr", "4g", 0, 0.3275, 0], ["Se", "4i", 0.2443, 0, 0.7473], ["Se", "8j", 0.2498, 0.3301, 0.7366]], "relaxed_in": "r²SCAN", "starting_structure": "a calculated one from the Materials Project"}, "values": {"sites": {"Zr1": {"Vzz_1e21_V_per_m2": 4.14, "asymmetry": 0.08, "Vzz_axis": "at 23° to its shortest bond (to Se)", "isotope": "91Zr", "quadrupole_coupling_size_MHz": 17.6, "highest_NQR_line_MHz": 5.28}, "Zr2": {"Vzz_1e21_V_per_m2": 2.82, "asymmetry": 0.67, "Vzz_axis": "along c", "isotope": "91Zr", "quadrupole_coupling_size_MHz": 12.0, "highest_NQR_line_MHz": 3.36}, "Zr3": {"Vzz_1e21_V_per_m2": -2.08, "asymmetry": 0.83, "Vzz_axis": "at 53° to its shortest bond (to Se)", "isotope": "91Zr", "quadrupole_coupling_size_MHz": 8.84, "highest_NQR_line_MHz": 2.4}, "Se1": {"Vzz_1e21_V_per_m2": 1.3, "asymmetry": 0.53}, "Se2": {"Vzz_1e21_V_per_m2": 1.43, "asymmetry": 0.65}}}, "ground_state": {"method": "r²SCAN", "program": "dft", "energy_above_hull_meV_per_atom": 12, "magnetic_order": "none"}, "notes_on_the_results": {"notes": ["At Se1 and Se2, a coarser mesh of k-points may change the gradient by up to a quarter, or by 0.04 × 10²¹ V/m² where it is small.", "Where the asymmetry is near 1, Vzz's sign and axis say little."]}, "run_times": {"this_property": ["r²SCAN single point with electric field gradients, 2 runs (10 atoms): 23 s (768 k-points) and 45 s (2,028 k-points) on 16 vCPUs (AMD EPYC)."]}}